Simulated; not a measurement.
{"formula": "CsY(SeO3)Cl2", "space_group": "P2_1/c", "property": "electric field gradients and quadrupole couplings", "method": {"name": "r²SCAN+rVV10", "program": "dft", "known_error": "In our tests on 74 crystals, 83 quadrupole couplings of various elements lay typically 10% from the measured ones, and within 25% four times in five, though small ones can be far off."}, "notes": ["The gradients are for atoms at rest. Vzz is the tensor's principal value of largest size. A coupling is the size of eQVzz/h, for the isotope's tabulated quadrupole moment Q (Stone, IAEA, INDC(NDS)-0833, 2021). A site's number counts its element's sites in the structure's order.", "The remaining notes are on the crystal's structure and ground state.", "The gap in r²SCAN+rVV10 is typically 20 to 30% too narrow, by our tests."], "caution": "Some of these results are doubtful; see the notes after them.", "values": {"sites": {"Cs": {"Vzz_1e21_V_per_m2": -6.69, "asymmetry": 0.94, "isotope": "133Cs", "quadrupole_coupling_size_MHz": 0.555, "highest_NQR_line_MHz": 0.108}, "Y": {"Vzz_1e21_V_per_m2": 5.04, "asymmetry": 0.87}, "Se": {"Vzz_1e21_V_per_m2": -35.5, "asymmetry": 0.15}, "Cl1": {"Vzz_1e21_V_per_m2": 2.55, "asymmetry": 0.13, "Vzz_axis": "along c (towards a neighbouring Y)", "isotope": "35Cl", "quadrupole_coupling_size_MHz": 5.03, "highest_NQR_line_MHz": 2.52}, "Cl2": {"Vzz_1e21_V_per_m2": 3.12, "asymmetry": 0.25, "Vzz_axis": "towards a neighbouring Y", "isotope": "35Cl", "quadrupole_coupling_size_MHz": 6.17, "highest_NQR_line_MHz": 3.11}, "O1": {"Vzz_1e21_V_per_m2": 13.1, "asymmetry": 0.09, "isotope": "17O", "quadrupole_coupling_size_MHz": 8.13, "highest_NQR_line_MHz": 2.44}, "O2": {"Vzz_1e21_V_per_m2": 13.2, "asymmetry": 0.16, "isotope": "17O", "quadrupole_coupling_size_MHz": 8.19, "highest_NQR_line_MHz": 2.45}, "O3": {"Vzz_1e21_V_per_m2": 13.5, "asymmetry": 0.18, "isotope": "17O", "quadrupole_coupling_size_MHz": 8.36, "highest_NQR_line_MHz": 2.49}}}, "structure": {"cell": {"a": 6.623, "b": 6.933, "c": 17.593, "beta": 102.51}, "sites": [["Cs", "4e", 0.246, 0.2102, 0.0579], ["Y", "4e", 0.1388, 0.67, 0.2576], ["Se", "4e", 0.3611, 0.1785, 0.2948], ["Cl", "4e", 0.1262, 0.6907, 0.1071], ["Cl", "4e", 0.2342, 0.6383, 0.4108], ["O", "4e", 0.178, 0.1555, 0.7524], ["O", "4e", 0.1863, 0.5057, 0.7697], ["O", "4e", 0.4907, 0.6606, 0.2706]], "relaxed_in": "r²SCAN+rVV10", "starting_structure": "a calculated one from the Materials Project"}, "ground_state": {"method": "r²SCAN+rVV10", "program": "dft", "energy_above_hull_meV_per_atom": 3, "magnetic_order": "none"}, "notes_on_the_results": {"notes": ["By Löwdin's projections, Cl1's p orbital along the axis of Vzz holds 1.79 electrons, and the two across it 1.86 each on average; Cl2's p orbital along the axis of Vzz holds 1.79 electrons, and the two across it 1.85 each on average. These counts move charge from anions to cations, so they compare only between sites with like neighbours, and to about 0.03 electron. In our tests an imbalance of under 0.2 electron followed the gradient poorly.", "Where the asymmetry is near 1, Vzz's sign and axis say little."]}, "run_times": {"this_property": ["r²SCAN+rVV10 single point with electric field gradients (32 atoms, 60 k-points): 25 s on 16 vCPUs (AMD EPYC).", "r²SCAN+rVV10 single point (32 atoms, 60 k-points): 42 s on 16 vCPUs (AMD EPYC).", "Together these used 18 vCPU-minutes."]}}